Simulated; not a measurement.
{"title": "Infrared bands before and after a step. SiH₃CH₃(g) → SiH₂CH₃* + H*, at the two atoms of one dimer (bare Ge and bare Ge) on Ge(001)-2×1", "sort": "dissociative adsorption", "process": "epitaxy on Ge from the vapour, or its doping, pretreatment or contamination", "equation": "SiH₃CH₃(g) → SiH₂CH₃* + H*", "surface": "Ge(001)-2×1: rows of dimers, eight to a cell. It is clean. The site is the two atoms of one dimer (Ge and Ge), which are bare. In the equation, * marks a group on the surface.", "molecules": ["methylsilane"], "series": [{"series": "dissociative adsorption, as the crystal changes (reaction: SiH₃CH₃(g) → SiH₂CH₃* + H*; face: (001)-2×1; cover of the other sites: none; site: the two atoms of one dimer)", "what_changes": "the crystal", "here": "Ge, at the two atoms of one dimer (bare Ge and bare Ge)"}, {"series": "dissociative adsorption, as the reaction changes (crystal: Ge; face: (001)-2×1; cover of the other sites: none; at the two atoms of one dimer (bare Ge and bare Ge))", "what_changes": "the reaction", "here": "SiH₃CH₃(g) → SiH₂CH₃* + H*"}, {"series": "dissociative adsorption, as the crystal changes (reaction: SiH₃CH₃(g) → SiH₂CH₃* + H*; face: (001)-2×1; cover of the other sites: none; strain: that of growth on Ge; at the two atoms of one dimer (bare Ge and bare Ge))", "what_changes": "the crystal", "here": "Ge"}, {"series": "dissociative adsorption, as the face changes (reaction: SiH₃CH₃(g) → SiH₂CH₃* + H*; crystal: Ge; cover of the other sites: none)", "what_changes": "the face", "here": "(001)-2×1, at the two atoms of one dimer (bare Ge and bare Ge)"}, {"series": "dissociative adsorption, as the cover of the other sites changes (reaction: SiH₃CH₃(g) → SiH₂CH₃* + H*; crystal: Ge; face: (001)-2×1; at the two atoms of one dimer (bare Ge and bare Ge))", "what_changes": "the cover of the other sites", "here": "none"}, {"series": "dissociative adsorption, as the site changes (reaction: SiH₃CH₃(g) → SiH₂CH₃* + H*; crystal: Ge; face: (001)-2×1; cover of the other sites: none)", "what_changes": "the site", "here": "at the two atoms of one dimer (bare Ge and bare Ge)"}, {"series": "dissociative adsorption, as the site's atoms change (reaction: SiH₃CH₃(g) → SiH₂CH₃* + H*; crystal: Ge; face: (001)-2×1; cover of the other sites: none; site: the two atoms of one dimer)", "what_changes": "the site's atoms", "here": "at the two atoms of one dimer (bare Ge and bare Ge)"}, {"series": "dissociative adsorption, as the strain changes (reaction: SiH₃CH₃(g) → SiH₂CH₃* + H*; crystal: Ge; face: (001)-2×1; cover of the other sites: none; at the two atoms of one dimer (bare Ge and bare Ge))", "what_changes": "the strain", "here": "none"}, {"series": "dissociative adsorption, as the top layers change (reaction: SiH₃CH₃(g) → SiH₂CH₃* + H*; crystal: Ge; face: (001)-2×1; cover of the other sites: none; site: the two atoms of one dimer)", "what_changes": "the top layers", "here": "the crystal's own, at the two atoms of one dimer (bare Ge and bare Ge)"}], "method": {"structures": "The slab has 7 atomic layers, and was built at the bulk's r²SCAN+rVV10 lattice constants. Its lowest two layers are held, as is the underside's ending of H. The top's reconstruction and cover were chosen, and weren't tested against others. A learned potential (or in a few steps a rule) proposed the step's product, and r²SCAN+rVV10 in our DFT code relaxed it and the surface before the step. Lower forms may exist. The periodic cell is 16.00 by 16.00 Å at 90°, with about 10 Å of vacuum along z. For this record each method relaxed all but the 64 held atoms again, in that same cell, by our quasi-Newton optimiser on VASP's forces, to 0.015 eV/Å unless a doubt says otherwise.", "dft": "Plane-wave PAW DFT in VASP 6.6.1, with a cutoff of 520 eV, the single k-point (0.25, 0.25), Gaussian smearing of 0.02 eV, a dipole correction, and no spin unless a note says so. The slab's Ge has no semicore shells, but for some or all of the atoms that move. A value is r²SCAN+rVV10's unless it names another method.", "vibrations": "Each method's force constants are from central differences of its forces, at ±0.03 Å, or ±0.015 Å for an H on C, N, O, F or another H. Only the atoms whose positions are listed move: the added and the reacting groups, some other groups whose bond to H the step stretches, shortens or turns, and some of the atoms that hold them. The others are held in place, and atoms that a translation of the slab relates share their constants.", "bands": "A band gathers nearby modes with one assignment, and gives their summed intensity and their mean wavenumber, weighted by the intensities of r²SCAN+rVV10's modes. Another method's modes, and those with every moving H replaced by D, are matched by overlap, and left out where that is poor. Modes under 300 cm⁻¹ aren't given, nor the slab's own, nor most that are dark because like groups move out of phase. A band's coupling is the kinetic energy that the held neighbours would have as free masses, as a share of its own. It's stated from 4%, where the band is less sure, and the band is left out from 8%, or from 30% for a ligand's own motion. Some that are given still lie among the slab's own phonons, and would mix with them.", "assignments": "Our code makes the assignments, by each bond's share of the potential energy and the bends' kinetic energies. Shares are rough for bends, and for bonds in a ring or a bridge, so a name with a share under half is unsure too. “On” lists a group's bonded neighbours, and a dash says nothing of a bond's order. Symmetric and antisymmetric compare a bridge's bonds to like atoms, and otherwise the like bonds of the atom that is named first. A force constant is the Cartesian one between the bond's two atoms, along the bond, and not a valence one.", "intensities": "An intensity is the usual double-harmonic one, per mole of cells, for only the named directions of the field. The normal one is from the slope of the whole cell's dipole, so it includes the slab's screening, and is that for a field in the vacuum. That slope is found from the forces in fields of ±0.1 V/Å. The in-plane one sums both directions, from PBEsol's Born charges by perturbation theory, with no dipole correction. These are rough on so few k-points, and what their sum misses zero by is taken off the slab's own heavy atoms. ", "anharmonicity": "“With anharmonicity” is an estimate for stretches of H, which takes each bond as a Morse oscillator whose exponent is from DFT's forces at ±0.06 Å, with one exponent for all of a carbon's H. It's rough for hydrogen-bonded groups."}, "known_errors": ["Against 31 measured bands of groups on semiconductors, r²SCAN+rVV10's wavenumbers (with anharmonicity for stretches of H, and otherwise harmonic) are a median 0.6% off, or 12 cm⁻¹, with 12 too high. 30 are within 6%, and the worst is 7% off. Of 23 differences of 20 cm⁻¹ or more between like bands, 23 have the right sign, and their median error is 30%. That passed our marks, which were a median of 2.5%, nine in ten within 6%, four signs in five, and differences to 50%.", "Intensities weren't checked on surfaces. In 21 measured bands of 8 small gases, r²SCAN+rVV10's are a median 18% off, and lie between 0.7 and 1.6 times the measured ones, which are themselves unsure by 10 to 20%.", "On 10 structures, letting one more shell of atoms move moved the bands above 1200 cm⁻¹ by a median of under 0.1% (at most 0.9%), and moved or split the lower ones by a median 0.7% (at most 7.4%). The former's intensities of over 10 km/mol changed by a median of under 1% (at most 87%).", "On 10 structures, a cutoff of 800 eV with finer grids (or on a metal a finer k-mesh and semicore shells) moved the bands above 1200 cm⁻¹ by a median 0.4% (at most 0.9%), and moved or split the lower ones by a median 0.2% (at most 2.1%). The former's intensities of over 10 km/mol changed by a median 3% (at most 25%).", "Wavenumbers are unscaled, and are for this one structure at rest, with its periodic images moving in phase. Overtones, Fermi resonances, line widths, temperature, other conformers and sites, and coupling to groups that are held are all left out."], "after_the_step": {"moving_atoms": "Ge₂SiCH₆", "modes_given": "19 of 30", "bands": [{"assignment": "antisymmetric C–H stretch of CH₃ on Si", "at": "C146", "modes": 2, "harmonic_per_cm": {"r²SCAN+rVV10": 3095, "rev-vdW-DF2": 3009, "PBEsol": 3039}, "range_per_cm": [3092, 3101], "with_anharmonicity_per_cm": 2967, "harmonic_with_D_per_cm": 2290, "normal_intensity_km_per_mol": {"r²SCAN+rVV10": 3.3, "rev-vdW-DF2": 3.5, "PBEsol": 1.3}, "in_plane_intensity_km_per_mol": {"PBEsol": 3.8}, "bond_Å": {"r²SCAN+rVV10": 1.094, "rev-vdW-DF2": 1.102, "PBEsol": 1.103}, "force_constant_eV_per_Å2": 30.1}, {"assignment": "symmetric C–H stretch of CH₃ on Si", "at": "C146", "modes": 1, "harmonic_per_cm": {"r²SCAN+rVV10": 3007, "rev-vdW-DF2": 2929, "PBEsol": 2949}, "with_anharmonicity_per_cm": 2878, "harmonic_with_D_per_cm": 2159, "normal_intensity_km_per_mol": {"r²SCAN+rVV10": 0.0, "rev-vdW-DF2": 0.0, "PBEsol": 0.0}, "in_plane_intensity_km_per_mol": {"PBEsol": 4.1}, "bond_Å": {"r²SCAN+rVV10": 1.094, "rev-vdW-DF2": 1.103, "PBEsol": 1.103}, "force_constant_eV_per_Å2": 30.1}, {"assignment": "Si–H stretch of SiH₂ on C and Ge", "at": "Si145", "modes": 2, "harmonic_per_cm": {"r²SCAN+rVV10": 2185, "rev-vdW-DF2": 2111, "PBEsol": 2124}, "range_per_cm": [2178, 2199], "by_field_per_cm": {"normal": 2198, "in_plane": 2184}, "with_anharmonicity_per_cm": 2107, "harmonic_with_D_per_cm": 1570, "normal_intensity_km_per_mol": {"r²SCAN+rVV10": 25, "rev-vdW-DF2": 27, "PBEsol": 19}, "in_plane_intensity_km_per_mol": {"PBEsol": 210}, "bond_Å": {"r²SCAN+rVV10": 1.488, "rev-vdW-DF2": 1.5, "PBEsol": 1.502}, "force_constant_eV_per_Å2": 16.3}, {"assignment": "Ge–H stretch of GeH on three Ge", "at": "Ge11", "modes": 1, "harmonic_per_cm": {"r²SCAN+rVV10": 2040, "rev-vdW-DF2": 1937, "PBEsol": 1974}, "with_anharmonicity_per_cm": 1958, "harmonic_with_D_per_cm": 1452, "normal_intensity_km_per_mol": {"r²SCAN+rVV10": 22, "rev-vdW-DF2": 22, "PBEsol": 19}, "in_plane_intensity_km_per_mol": {"PBEsol": 16}, "bond_Å": {"r²SCAN+rVV10": 1.545, "rev-vdW-DF2": 1.563, "PBEsol": 1.554}, "force_constant_eV_per_Å2": 14.7}, {"assignment": "antisymmetric deformation of CH₃ on Si", "at": "C146", "modes": 2, "harmonic_per_cm": {"r²SCAN+rVV10": 1438, "rev-vdW-DF2": 1398, "PBEsol": 1373}, "harmonic_with_D_per_cm": 1038, "normal_intensity_km_per_mol": {"r²SCAN+rVV10": 4.1, "rev-vdW-DF2": 4.0, "PBEsol": 4.7}, "in_plane_intensity_km_per_mol": {"PBEsol": 40}}, {"assignment": "umbrella of CH₃ on Si", "at": "C146", "modes": 1, "harmonic_per_cm": {"r²SCAN+rVV10": 1262, "rev-vdW-DF2": 1229, "PBEsol": 1203}, "harmonic_with_D_per_cm": 990, "normal_intensity_km_per_mol": {"r²SCAN+rVV10": 0.2, "rev-vdW-DF2": 0.1, "PBEsol": 0.5}, "in_plane_intensity_km_per_mol": {"PBEsol": 2.0}}, {"assignment": "scissor of SiH₂ on C and Ge", "at": "Si145", "modes": 1, "harmonic_per_cm": {"r²SCAN+rVV10": 936, "rev-vdW-DF2": 901, "PBEsol": 886}, "harmonic_with_D_per_cm": 688, "normal_intensity_km_per_mol": {"r²SCAN+rVV10": 4.3, "rev-vdW-DF2": 3.6, "PBEsol": 2.1}, "in_plane_intensity_km_per_mol": {"PBEsol": 87}}, {"assignment": "rock of CH₃ on Si", "at": "C146", "share_percent": 63, "mixed_with": "wag of SiH₂ on C and Ge (19%)", "modes": 2, "harmonic_per_cm": {"r²SCAN+rVV10": 860, "rev-vdW-DF2": 831, "PBEsol": 818}, "range_per_cm": [854, 884], "by_field_per_cm": {"normal": 854, "in_plane": 862}, "harmonic_with_D_per_cm": 672, "normal_intensity_km_per_mol": {"r²SCAN+rVV10": 100, "rev-vdW-DF2": 92, "PBEsol": 100}, "in_plane_intensity_km_per_mol": {"PBEsol": 220}}, {"assignment": "Si–C stretch of CH₃ on Si", "at": "C146", "share_percent": 79, "mixed_with": "wag of SiH₂ on C and Ge (16%)", "modes": 1, "harmonic_per_cm": {"r²SCAN+rVV10": 706, "rev-vdW-DF2": 682, "PBEsol": 693}, "harmonic_with_D_per_cm": 629, "normal_intensity_km_per_mol": {"r²SCAN+rVV10": 13, "rev-vdW-DF2": 13, "PBEsol": 9.8}, "in_plane_intensity_km_per_mol": {"PBEsol": 13}, "bond_Å": {"r²SCAN+rVV10": 1.87, "rev-vdW-DF2": 1.884, "PBEsol": 1.875}, "force_constant_eV_per_Å2": 14.4}, {"assignment": "wag of SiH₂ on C and Ge", "at": "Si145", "share_percent": 44, "mixed_with": "rock of CH₃ on Si (37%); Si–C stretch of CH₃ on Si (19%)", "modes": 1, "harmonic_per_cm": {"r²SCAN+rVV10": 668, "rev-vdW-DF2": 642, "PBEsol": 631}, "harmonic_with_D_per_cm": 491, "normal_intensity_km_per_mol": {"r²SCAN+rVV10": 7.4, "rev-vdW-DF2": 8.6, "PBEsol": 11}, "in_plane_intensity_km_per_mol": {"PBEsol": 36}}, {"assignment": "twist of SiH₂ on C and Ge", "at": "Si145", "share_percent": 73, "mixed_with": "rock of CH₃ on Si (25%)", "modes": 1, "harmonic_per_cm": {"r²SCAN+rVV10": 599, "rev-vdW-DF2": 576, "PBEsol": 568}, "harmonic_with_D_per_cm": 429, "normal_intensity_km_per_mol": {"r²SCAN+rVV10": 0.0, "rev-vdW-DF2": 0.0, "PBEsol": 0.0}, "in_plane_intensity_km_per_mol": {"PBEsol": 24}}, {"assignment": "bend of GeH on three Ge", "at": "Ge11", "modes": 2, "harmonic_per_cm": {"r²SCAN+rVV10": 557, "rev-vdW-DF2": 522, "PBEsol": 526}, "range_per_cm": [553, 559], "harmonic_with_D_per_cm": 398, "normal_intensity_km_per_mol": {"r²SCAN+rVV10": 0.4, "rev-vdW-DF2": 0.3, "PBEsol": 0.3}, "in_plane_intensity_km_per_mol": {"PBEsol": 970}}, {"assignment": "rock of SiH₂ on C and Ge", "at": "Si145", "mixed_with": "rock of CH₃ on Si (16%)", "modes": 1, "harmonic_per_cm": {"r²SCAN+rVV10": 445, "rev-vdW-DF2": 422, "PBEsol": 413}, "harmonic_with_D_per_cm": 334, "normal_intensity_km_per_mol": {"r²SCAN+rVV10": 0.9, "rev-vdW-DF2": 1.0, "PBEsol": 0.5}, "in_plane_intensity_km_per_mol": {"PBEsol": 6.2}}, {"assignment": "Ge–Si stretch of SiH₂ on C and Ge", "at": "Si145", "modes": 1, "harmonic_per_cm": {"r²SCAN+rVV10": 347, "rev-vdW-DF2": 332, "PBEsol": 335}, "harmonic_with_D_per_cm": 332, "normal_intensity_km_per_mol": {"r²SCAN+rVV10": 0.0, "rev-vdW-DF2": 0.0, "PBEsol": 0.0}, "in_plane_intensity_km_per_mol": {"PBEsol": 2.1}, "bond_Å": {"r²SCAN+rVV10": 2.378, "rev-vdW-DF2": 2.394, "PBEsol": 2.384}, "force_constant_eV_per_Å2": 8.5}], "agreement": "rev-vdW-DF2's wavenumbers lie a mean 3.8% below r²SCAN+rVV10's, and it agrees on the order of 15 of 15 pairs of bands 20 to 200 cm⁻¹ apart. PBEsol's wavenumbers lie a mean 4.1% below r²SCAN+rVV10's, and it agrees on the order of 15 of 15 pairs of bands 20 to 200 cm⁻¹ apart.", "positions_Å": "Ge11 8.69 7.99 14.06; Ge12 11.20 8.00 14.12; Si145 12.26 7.83 16.24; C146 12.15 6.07 16.86; H147 11.11 5.73 16.91; H148 12.69 5.39 16.20; H149 12.59 5.98 17.86; H150 8.23 7.99 15.53; H151 11.63 8.78 17.19; H152 13.69 8.22 16.05"}, "difference_spectrum": {"about": "r²SCAN+rVV10's harmonic spectrum of the moving groups alone, after the step less before, for a field along the normal, with Gaussian lines 20 cm⁻¹ wide at half height. These are its largest peaks above 1000 cm⁻¹ that come from the bands given, each as the km/mol of one line of the same height. A band that only shifts makes a loss beside a gain, though one of the two can be too low or too weak to be listed. Gases aren't included. Nor are any groups that were held, whose intensities can change by as much or more, as an adsorbate screens or turns them.", "peaks": [{"per_cm": 3094, "gain": 3.0, "mostly": "antisymmetric C–H stretch of CH₃ on Si"}, {"per_cm": 2199, "gain": 24, "mostly": "Si–H stretch of SiH₂ on C and Ge"}, {"per_cm": 2040, "gain": 22, "mostly": "Ge–H stretch of GeH on three Ge"}, {"per_cm": 1441, "gain": 4.1, "mostly": "antisymmetric deformation of CH₃ on Si"}]}, "notes": ["No bands were calculated before the step, where the reacting site has only bare atoms."], "run_times": ["r²SCAN+rVV10 relaxation in VASP, after a rough warm-up in PBEsol (152 atoms): 1,623 s on 32 vCPUs (AMD EPYC).", "r²SCAN+rVV10 force constants and dipole derivatives by finite differences in VASP, after a rough warm-up in PBEsol, 3 runs (152 atoms): 7,908 to 16,799 s each on 32 vCPUs (AMD EPYC).", "r²SCAN+rVV10 forces in two fields along the normal in VASP, after a rough warm-up in PBEsol (152 atoms): 1,542 s on 32 vCPUs (AMD EPYC).", "rev-vdW-DF2 relaxation in VASP, after a rough warm-up in PBEsol (152 atoms): 3,217 s on 16 vCPUs (Intel Xeon).", "rev-vdW-DF2 force constants and dipole derivatives by finite differences in VASP, after a rough warm-up in PBEsol, 2 runs (152 atoms): 7,189 to 15,353 s each on 16 vCPUs (AMD EPYC, Intel Xeon).", "rev-vdW-DF2 forces in two fields along the normal in VASP, after a rough warm-up in PBEsol (152 atoms): 1,667 s on 16 vCPUs (Intel Xeon).", "PBEsol relaxation in VASP, after a rough warm-up in PBEsol (152 atoms): 1,758 s on 16 vCPUs (AMD EPYC).", "PBEsol force constants and dipole derivatives by finite differences in VASP, after a rough warm-up in PBEsol, 2 runs (152 atoms): 4,874 to 10,077 s each on 16 vCPUs (AMD EPYC).", "PBEsol Born charges by perturbation theory in VASP, after a rough warm-up in PBEsol (152 atoms): 5,275 s on 16 vCPUs (Intel Xeon).", "PBEsol forces in two fields along the normal in VASP, after a rough warm-up in PBEsol (152 atoms): 1,282 s on 16 vCPUs (AMD EPYC)."]}